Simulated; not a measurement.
{"formula": "MoSe0.222S1.778", "space_group": "P6_3/mmc", "property": "random alloy", "of": {"alloy": "Mo(Se1-xSx)2", "x": 0.889}, "method": {"name": "r²SCAN+rVV10 on a special quasirandom cell of 108 atoms, at 0 K and without the entropy of mixing; the gap is HSE06's without spin–orbit coupling, self-consistent on one k-point, plus what a dense mesh adds in the end members, and with degenerate band edges averaged", "program": "The DFT code, and icet 4.0 for the arrangement", "known_error": "In our tests on 150 semiconductors to which it gave 1 to 4 eV, HSE06 missed the measured gap by 0.3 eV on average, and was up to about 1 eV too narrow in ionic ones; in 15 alloys, mostly of tetrahedral semiconductors, its bowing was 0.2 eV off on average."}, "notes": ["The distances are means over each shared site's 3 nearest atoms.", "The formation energy is relative to bcc Mo, orthorhombic S₈ and trigonal Se.", "Our list of phases has no other structure of this formula, so none was compared.", "Coordinates of k are in the reciprocal axes of the conventional cell."], "structure": {"cell": {"a": 3.186, "c": 12.542}, "sites": [["Mo", "2c", "1/3", "2/3", 0.25], [{"Se": 0.111, "S": 0.889}, "4f", "1/3", "2/3", 0.625]], "relaxed_in": "r²SCAN+rVV10", "starting_structure": "one between the relaxed MoSe2 and MoS2, both begun in the structure of MoSe2, which is a calculated one from the Materials Project"}, "values": {"band_gap_eV": 1.48, "band_gap_with_spin_orbit_eV": 1.47, "gap_type": "indirect", "valence_top_at": "Γ", "conduction_bottom_at": "near k = (0.18, 0.18, 0)", "least_direct_gap_at_the_points_calculated_eV": 2.13, "gaps_to_the_conduction_edge_at_other_points_eV": {"K": 1.49}, "bowing_at_this_x_eV": 0.02, "end_members_gaps_in_this_structure_eV": {"MoSe2": 1.39, "MoS2": 1.47}, "mixing_energy_meV_per_atom": 0.9, "interaction_parameter_eV_per_shared_site": 0.013, "formation_energy_eV_per_atom": -0.964, "density_g_per_cm3": 5.13, "volume_Å3_per_atom": 18.38, "volume_above_vegards_law_percent": 0.2, "mean_nearest_neighbour_distances_Å": {"Mo–Se": 2.52, "Mo–S": 2.4}}, "ground_state": {"method": "r²SCAN+rVV10", "program": "dft", "energy_above_hull_meV_per_atom": 1}, "notes_on_the_results": {"notes": ["The structure is the supercell's average, in MoSe2's symmetry, and the atoms lie up to 0.17 Å from its sites. A learned potential took the relaxation's first steps, and DFT finished it."]}, "run_times": {"this_property": ["r²SCAN+rVV10 single point, 5 runs (6 atoms): from 12 s (144 k-points) to 23 s (98 k-points, spin-polarised) on 4 vCPUs, summing to 85 s.", "r²SCAN+rVV10 relaxation, 7 runs (6 atoms): from 18 s (72 k-points, 4 steps) to 54 s (98 k-points, 10 steps) on 4 vCPUs, summing to 3.9 min.", "r²SCAN+rVV10 relaxation (108 atoms, 2×2×2 k-mesh, 5 steps): 18 min on 16 vCPUs (Intel Xeon).", "r²SCAN+rVV10 single point with band energies, 8 runs (6 atoms): from 7 s (300 k-points, bands at 8 k-points) to 14 s (300 k-points, bands at 97 k-points) on 4 vCPUs, summing to 73 s.", "r²SCAN+rVV10 single point with band energies (108 atoms, 1 k-point, bands at 5 k-points): 7.7 min on 16 vCPUs (Intel Xeon).", "The learned potential PET-MAD, first guess at the structure, which DFT may not use (6 atoms): 11 s on 4 vCPUs (Intel Xeon).", "The learned potential PET-MAD, relaxations of the shaken end members, with the choice of their supercell (108 atoms): 34 s on 4 vCPUs (Intel Xeon).", "HSE06 single point with band energies, 4 runs (6 atoms, bands at 3 k-points): from 20 s (18 k-points) to 64 s (128 k-points) on 16 vCPUs, summing to 2.5 min.", "icet and the learned potential PET-MAD, search for a special quasirandom structure, and its relaxation to start DFT from (108 atoms): 59 s on 4 vCPUs (AMD EPYC).", "r²SCAN+rVV10+SOC single point with band energies, 2 runs (6 atoms, 18 k-points, bands at 3 k-points): 21 to 45 s each on 4 vCPUs.", "HSE06 single point with unfolded bands (108 atoms, 1 k-point, bands at 3 k-points): 44 min on 16 vCPUs (Intel Xeon).", "Together these used 20 vCPU-hours.", "Its runs, timed or not, include those on its pure end members."]}}